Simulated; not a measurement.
{"formula": "Ge2ON2", "space_group": "Cmc2_1", "property": "lattice thermal conductivity", "of": {"temperature_K": 300}, "method": {"name": "the phonons' Boltzmann equation with three-phonon, four-phonon and isotope scattering, and wave-like tunnelling between branches, on forces from r²SCAN", "program": "Our DFT code, phono3py 4.13 and FourPhonon 1.3, with our own scripts for the force constants", "known_error": "In our test of r²SCAN near 300 K on 44 crystals that are bonded in three dimensions, it lay typically 13% above single crystals' measured values and 50% above polycrystals', and one in ten was off by a factor of 2."}, "notes": ["The crystal is taken as perfectly ordered, and any mixing of its elements on one kind of site, as in a solid solution, would usually lower the conductivity, and greatly if their masses differ widely.", "The conductivity is a mean over directions, for the perfect lattice as it is at 0 K, whether or not that survives to this temperature.", "The force constants were fitted to the forces in 142 randomly displaced supercells, with Born charges found by perturbation theory in our DFT code with r²SCAN.", "The strongest bonds set the cubic forces' share, which says little of a loosely held atom.", "The carriers' medians are weighted by the heat that each mode carries, and that of the free path needn't be the product of the other two. These medians follow whichever modes still carry the heat, so more scattering can raise them.", "Branches are counted from the lowest at each wavevector.", "The phonons' mesh has 990 wavevectors, and a listed mode's share of the heat is that of all its equivalent wavevectors together. The modes nearest Γ also stand for the longer waves that the mesh misses, so their shares, and those of the lowest frequencies, depend on the mesh.", "The grains' walls are taken to scatter every phonon. The values by axis within one grain have the bulk crystal's tunnelling.", "Wavevectors q are in the reciprocal axes of the conventional cell.", "The remaining notes are on the crystal's structure and ground state.", "The gap in r²SCAN is typically 20 to 30% too narrow, by our tests."], "caution": "The crystal's structure or ground state is in some doubt; see the notes after the results.", "values": {"conductivity_W_per_m_K": 43, "conductivity_by_axis_W_per_m_K": {"a": 32, "b": 46, "c": 50}, "isotopically_pure_conductivity_W_per_m_K": 45, "conductivity_in_100_nm_grains_W_per_m_K": 16, "conductivity_by_axis_within_one_100_nm_grain_W_per_m_K": {"a": 13, "b": 17, "c": 18}, "frequency_below_which_heat_is_carried_in_100_nm_grains_cm-1": {"50%": 114, "90%": 243}, "percent_of_heat_by_the_lowest_three_branches_in_100_nm_grains": 66, "lattice_thermal_diffusivity_mm2_per_s": 21, "isochoric_heat_capacity_MJ_per_m3_K": 2.01, "heat_carriers": {"median_free_path_nm": 230, "median_speed_km_per_s": 3.7, "median_lifetime_ps": 54, "percent_of_heat_capacity_that_carries_half_the_heat": 0.99}, "frequency_below_which_heat_is_carried_cm-1": {"50%": 67, "90%": 173}, "percent_of_heat_by_frequency_cm-1": {"0 to 50": 34, "50 to 75": 20, "75 to 100": 16, "100 to 125": 9, "125 to 150": 8, "150 to 175": 3, "175 to 200": 3, "200 to 225": 2, "over 225": 5}, "percent_of_heat_by_branch": {"1": 27, "2": 39, "3": 18, "4": 4, "5": 2, "6": 2, "7 to 30": 7}, "modes_that_carry_the_most_heat": [{"branch": 2, "at": "q = (0, 0, 1/11)", "equivalent_wavevectors": 2, "frequency_cm-1": 27, "speed_km_per_s": 4.5, "lifetime_ps": 600, "percent_of_heat": 2.8}, {"branch": 2, "at": "q = (0, 1/9, 0)", "equivalent_wavevectors": 2, "frequency_cm-1": 31, "speed_km_per_s": 4.8, "lifetime_ps": 460, "percent_of_heat": 2.8}, {"branch": 2, "at": "q = (1/5, 0, 1/11)", "equivalent_wavevectors": 4, "frequency_cm-1": 40, "speed_km_per_s": 4.2, "lifetime_ps": 290, "percent_of_heat": 2.5}, {"branch": 2, "at": "q = (1/5, 1/9, 0)", "equivalent_wavevectors": 4, "frequency_cm-1": 37, "speed_km_per_s": 4.2, "lifetime_ps": 270, "percent_of_heat": 2.3}, {"branch": 2, "at": "q = (0, 1/9, 1/11)", "equivalent_wavevectors": 4, "frequency_cm-1": 38, "speed_km_per_s": 4.3, "lifetime_ps": 250, "percent_of_heat": 2.1}, {"branch": 2, "at": "q = (1/5, 1/9, 1/11)", "equivalent_wavevectors": 8, "frequency_cm-1": 47, "speed_km_per_s": 4.0, "lifetime_ps": 160, "percent_of_heat": 2.0}, {"branch": 1, "at": "q = (1/5, 1/9, 1/11)", "equivalent_wavevectors": 8, "frequency_cm-1": 41, "speed_km_per_s": 3.6, "lifetime_ps": 180, "percent_of_heat": 2.0}, {"branch": 3, "at": "q = (0, 0, 1/11)", "equivalent_wavevectors": 2, "frequency_cm-1": 45, "speed_km_per_s": 7.3, "lifetime_ps": 160, "percent_of_heat": 2.0}], "heat_capacity_weighted_anharmonic_linewidth_percent_of_frequency": 0.63, "cubic_forces_at_classical_thermal_displacements_percent_of_harmonic": 13, "four_phonon_percent_of_heat_carrying_phonons_scattering": 7, "tunnelling_percent_of_conductivity": 0}, "structure": {"cell": {"a": 9.33, "b": 5.775, "c": 5.124}, "sites": [["Ge", "8b", 0.1751, 0.1542, 0], ["O", "4a", 0, 0.2404, 0.0817], ["N", "8b", 0.2083, 0.1283, 0.6508]], "relaxed_in": "r²SCAN", "starting_structure": "a measured one from the Crystallography Open Database"}, "ground_state": {"method": "r²SCAN", "program": "our DFT code", "energy_above_hull_meV_per_atom": 4, "magnetic_order": "none"}, "notes_on_the_results": {"notes": ["The conductivity would be 7% higher without four-phonon scattering, and 1% lower in the relaxation-time approximation.", "Our own correction for the longest sound waves, which phono3py's mesh samples poorly, gives 13% of the conductivity.", "By the fitted force constants, the lowest optical mode at Γ is 144 cm⁻¹, moving the atoms mostly along b, with 61% of its kinetic energy on Ge and 32% on O; and the lowest mode of the waves that double the cell, at the zone-boundary point q = (1, 0, 0), is 50 cm⁻¹, moving the atoms mostly along b, with 75% of its kinetic energy on Ge and 23% on N.", "A separate calculation of its harmonic spectrum, by frozen waves, found no imaginary mode at its own wavevectors.", "The remaining notes are on the crystal's structure and ground state.", "Only estimates put some other structures of this formula higher, so one may still be lower. They rest partly on a stored DFT result in VASP's r²SCAN, shifted by a fit to the scale of our DFT code's r²SCAN, and partly on structures that a learned potential relaxed, and DFT didn't."]}, "run_times": {"this_property": ["Drawing of randomly displaced supercells: 2 s on 4 vCPUs (Intel Xeon).", "Our DFT code, r²SCAN single point, 92 runs: from 9 s (30 atoms, 12 k-points) to 24 s (40 atoms, 12 k-points) on 4 vCPUs (AMD EPYC), summing to 23 min.", "Our DFT code, r²SCAN single point, 54 runs: from 8 s (50 atoms, 2×2×2 k-mesh) to 15 s (50 atoms, 12 k-points) on 16 vCPUs, summing to 9.3 min.", "Our DFT code, r²SCAN DFPT permittivity and Born charges with their ground state (10 atoms, 72 k-points, further k-points of its own for the field's response): 17 s on 16 vCPUs (Intel Xeon).", "phono3py and FourPhonon, phonon Boltzmann transport with three-phonon scattering and randomly sampled four-phonon processes, after a fit of force constants to given forces (10 atoms, 990 three-phonon q-points): 4.8 min on 16 vCPUs (Intel Xeon).", "Together these used 5.4 vCPU-hours."]}}